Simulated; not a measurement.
{"formula": "EuTaO4", "space_group": "C2/c", "property": "band gap and magnetic moments under pressure", "method": {"name": "r²SCAN, from cells of slightly less and more volume with the shape and atoms relaxed, at 0 K", "program": "dft", "known_error": "In our tests of r²SCAN on nine mostly stiff crystals without moments, the gap's dE/d ln V was on average 1.0 eV from the measured one and its dE/dP 7 meV per GPa, though a soft crystal's error per GPa can be many times that, and those tests say nothing of a magnet's slopes."}, "notes": ["The slopes leave out spin–orbit coupling, which can change them.", "The remaining notes are on the crystal's structure and ground state.", "r²SCAN puts Eu's filled 4f levels too high, which narrows the gap of a compound of divalent Eu or closes it, and its volume can be 5% too small. It also binds trivalent Eu too weakly, by about 0.6 eV for each Eu atom beyond its usual error, in our test against measurement.", "Beside the open 4f shell of trivalent Ce, Eu or Yb, the gap in r²SCAN usually opens at the 4f levels, and was 4 to 8 times too narrow in our tests on five oxides.", "r²SCAN can choose the wrong magnetic order, or give one to a crystal that really has none."], "caution": "Some of these results are doubtful; see the notes after them.", "values": {"gap_slope_with_pressure_meV_per_GPa": null, "gap_slope_with_log_volume_eV": null, "least_direct_gap_slope_with_log_volume_eV": null, "log_moment_slope_with_log_volume": 0.12, "hydrostatic_bulk_modulus_GPa": 147}, "structure": {"cell": {"a": 7.081, "b": 11.075, "c": 5.104, "beta": 130.32}, "sites": [["Eu", "4e", 0, 0.131, 0.25], ["Ta", "4e", 0, 0.6011, 0.25], ["O", "8f", 0.1551, 0.2904, 0.6639], ["O", "8f", 0.2373, 0.4695, 0.2049]], "relaxed_in": "r²SCAN", "starting_structure": "a calculated one from the Materials Project"}, "ground_state": {"method": "r²SCAN", "program": "dft", "energy_above_hull_meV_per_atom": 0, "band_gap_eV": 0.58, "band_gap_with_spin_orbit_eV": 0.55, "magnetic_order": "ferromagnetic", "kind_of_order_is_decided_in_this_method": false}, "notes_on_the_results": {"notes": ["With 2% less and more volume (steps of 0.02 in ln V), and the shape and atoms relaxed, in the same magnetic order, the pressure changes by +3.09 and −2.78 GPa, which is a bulk modulus of 147 GPa. Each 1% of volume changes a by 0.31%, b by 0.46% and c by 0.25%, and the angles too.", "The r²SCAN gap changes by +52 meV when squeezed and by −61 meV when stretched. Those make no single slope. The squeezed side alone gives a dE/d ln V of −2.61 eV and the stretched side −3.04, and neither counts as a result.", "The least direct gap changes by +52 meV when squeezed and by −62 meV when stretched. Those make no single slope. The squeezed side alone gives a dE/d ln V of −2.62 eV and the stretched side −3.11, and neither counts as a result.", "The integral of the spin density's size, which is 1.04 μB per atom, changes by −0.23% when squeezed and by +0.26% when stretched, so d ln m/d ln V is 0.12. The net moment doesn't change.", "The remaining notes are on the crystal's structure and ground state.", "Its Eu has a moment of about 6 μB, which marks it as trivalent, or nearly so. The real trivalent ion has no moment in its ground state, since its orbital moment, which is left out here, cancels its spin. r²SCAN also puts its one empty majority-spin 4f level at or just above the Fermi level, which closes any real gap or makes it far too narrow.", "The magnetic order is undecided, since the lowest states are too close to rank with confidence.", "The gap depends on the order: in r²SCAN and on the same k-points, another state, with opposed spins and no net moment, has a gap that is 0.23 eV wider."]}, "run_times": {"this_property": ["r²SCAN relaxation in a fixed cell, 9 runs (12 atoms, 288 k-points, spin-polarised): from 24 s (3 steps) to 46 s (6 steps) on 16 vCPUs (AMD EPYC), summing to 5.1 min.", "r²SCAN single point with band energies, 3 runs (12 atoms, 288 k-points, bands at 46 k-points, spin-polarised): 14 to 17 s each on 16 vCPUs (AMD EPYC), summing to 46 s.", "Together these used 94 vCPU-minutes."]}}